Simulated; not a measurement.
{"formula": "Lu2SiO5", "space_group": "C2/c", "property": "point defect", "of": {"defect": "O vacancy", "site": ["O", "8f", 0.0889, 0.4918, 0.1367]}, "method": {"name": "HSE06 supercell at one k-point, with the atoms held where r²SCAN left them after a search in PBEsol, and corrected for its size", "program": "VASP 6.6.1, with our DFT code for the band gap and the permittivities, and pydefect 0.10.1 for the correction", "known_error": "Seven anion vacancies' levels were 0.5 eV from measured ones on average."}, "notes": ["Charges from +2 to 0 were calculated, in a supercell of 96 atoms whose images lie 10.2 Å apart. There, at one mean-value k-point, away from Γ, VASP relaxed seven defect structures with PBEsol, and then, with r²SCAN, the best at each charge that the defect held. A relaxation stops, often at its first step in the second functional, once it is predicted to gain under 4 meV more in the first or 8 meV in the second, and that gain is counted. One that runs out of steps may have up to 50 meV left. The size correction (after Kumagai and Oba) uses a static permittivity of 9.4 to 12.2 by axis. Of three sites it is on the one that is lowest at a charge of +2, by 0.38 and 0.78 eV in PBEsol. Its other charges were started only there, and on another site its levels may differ. Of the five sites that O has, only three were calculated.", "The remaining notes are on the crystal's structure and ground state.", "The gap in r²SCAN is typically 20 to 30% too narrow, by our tests."], "caution": "Some of these results are doubtful; see the notes after them.", "structure": {"cell": {"a": 14.256, "b": 6.641, "c": 10.225, "beta": 122.16}, "sites": [["Lu", "8f", 0.0371, 0.2438, 0.4675], ["Lu", "8f", 0.1408, 0.1225, 0.8371], ["Si", "8f", 0.1823, 0.4076, 0.3067], ["O", "8f", 0.0177, 0.0969, 0.8976], ["O", "8f", 0.0889, 0.4918, 0.1367], ["O", "8f", 0.1203, 0.2108, 0.325], ["O", "8f", 0.2018, 0.1502, 0.6769], ["O", "8f", 0.202, 0.4281, 0.9367]], "relaxed_in": "r²SCAN", "starting_structure": "a measured one from the Crystallography Open Database"}, "values": {"host_band_gap_eV": 6.25, "stable_charges": [2, 0], "further_charges_may_be_stable": true, "transition_levels": [{"charges": "+2/0", "above_valence_band_eV": 3.6, "below_conduction_band_eV": 2.65}]}, "ground_state": {"method": "r²SCAN", "program": "our DFT code", "energy_above_hull_meV_per_atom": 0, "magnetic_order": "none"}, "notes_on_the_results": {"notes": ["VASP then ran HSE06 on three of the defect's structures and on the perfect cell, with the atoms held. Those are the states that were stable in r²SCAN or might become so, and the hybrid hasn't tested any other charge. The valence-band top is the perfect cell's highest level, moved by r²SCAN's step from its k-point to the true top, and the gap of 6.3 eV is HSE06's by our DFT code.", "As the Fermi level rises through the gap, the defect's charge goes from +2 to 0. (+2/0) lies 3.60 eV above the valence-band top and 2.65 eV below the conduction-band bottom. It takes more than one electron at once (negative U), and there the charge +1 lies 0.51 eV higher. No negative state was found to be stable in the gap.", "Counting from the valence-band top, the study from r²SCAN's energies, in the same gap, has (+2/0) at 3.52 eV.", "At a charge of +2, its nearest Si (at first 1.63 Å away) moves about 0.85 Å outwards. At a charge of 0, its nearest Si (at first 1.63 Å away) moves about 0.25 Å inwards.", "No run was made at a negative charge, since the search stops where PBEsol shows no level of the defect's own for more electrons, so such a state isn't ruled out.", "HSE06 often makes so wide a gap too narrow, by a few tenths of an eV or, in the widest, by over 2 eV, so levels may lie further from one edge or both than is given, and one just inside the true gap may be missed.", "The remaining notes are on the crystal's structure and ground state.", "An estimate puts this formula's other structure higher. It rests on a stored DFT result in our DFT code's r²SCAN."]}, "run_times": {"this_property": ["Our DFT code, r²SCAN single point (32 atoms, 30 k-points): 24 s on 4 vCPUs (AMD EPYC).", "Our DFT code, HSE06 single point (32 atoms, 16 k-points): 1.9 min on 16 vCPUs (AMD EPYC).", "Our DFT code, r²SCAN single point with band energies (32 atoms, 60 k-points, bands at 4 k-points): 16 s on 16 vCPUs (AMD EPYC).", "Our DFT code, r²SCAN DFPT Γ-point phonons, permittivity and Born charges with their ground state (32 atoms, 30 k-points, further k-points of its own for the field's response): 1.9 min on 16 vCPUs (AMD EPYC).", "pydefect, finite-size charge corrections, 10 runs: 2 to 3 s each on 4 vCPUs, summing to 25 s.", "Its runs, timed or not, include those on the perfect crystal, and the semilocal search for the defect's structures."]}}